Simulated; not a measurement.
{"formula": "La(OH)3", "space_group": "P6_3/m", "property": "refractive index and optical absorption", "method": {"name": "r²SCAN by independent particles, moved to HSE06's gap, without excitons, local fields, phonons or spin–orbit coupling", "program": "dft", "known_error": "In our tests on 54 crystals with direct gaps over 1.2 eV, it missed the refractive index measured below the gap by 3% on average, while Abbe numbers were about a quarter too high, and absorption near the edge was often only half the measured."}, "notes": ["r²SCAN misplaces the f levels of La, so the transitions from or to them are unreliable.", "The remaining notes are on the crystal's structure and ground state.", "The gap in r²SCAN is typically 20 to 30% too narrow, by our tests."], "structure": {"cell": {"a": 6.552, "c": 3.841}, "sites": [["La", "2c", "1/3", "2/3", 0.25], ["O", "6h", 0.3913, 0.082, 0.25], ["H", "6h", 0.2762, 0.1324, 0.25]], "relaxed_in": "r²SCAN", "starting_structure": "a calculated one from the Materials Project"}, "values": {"refractive_index_at_long_wavelengths": 1.74, "electronic_permittivity": 3.03, "refractive_index_at_589_nm": 1.76, "refractive_index_at_589_nm_by_polarisation": {"across c": 1.75, "along c": 1.78}, "birefringence_at_long_wavelengths": 0.022, "birefringence_at_589_nm": 0.026, "abbe_number": 52, "onset_of_direct_absorption_at_1_per_μm_eV": 5.46, "onset_above_band_gap_eV": 0.06, "onset_of_direct_absorption_at_10_per_μm_eV": 6.81, "direct_absorption_at_589_nm_per_μm": 0, "efficiency_of_an_ideal_solar_cell_0.5_μm_thick_by_direct_absorption_percent": 0.0}, "measured": ["Measured: refractive index 1.76 (at 589 nm, only one index listed).", "Measured: refractive index 1.74 (at 589 nm, in the basal plane).", "Measured: refractive index 1.768 (at 589 nm, along c).", "Measured: refractive index 1.76 (at 589 nm)."], "ground_state": {"method": "r²SCAN", "program": "dft", "energy_above_hull_meV_per_atom": 0, "magnetic_order": "none"}, "notes_on_the_results": {"notes": ["Every transition is moved up by 1.12 eV, which makes the least direct gap 5.41 eV, as in HSE06. That is also its band gap.", "The transition across r²SCAN's least direct gap, at Γ, is allowed: its Kane energy 2|p|²/m is 1.55 eV, as a mean over polarisations (0.00 across c and 4.6 along c).", "Some polarisation reaches 1 per μm at 5.41 eV, and at 6.06 eV all of them do, a spread of 0.65 eV. By axis, it is first reached at 6.06 eV across c and 5.41 eV along c.", "Up to 12 eV, the mean ε₂, smoothed, has peaks of 2.8 at 7.6 eV and 5.4 at 11.3 eV.", "The onsets share the error of HSE06's gap. In our tests on crystals other than halides to which it gave 4 to 6 eV, HSE06 missed 14 measured band gaps by 0.4 eV on average, nearly always too narrow, and 28 edges of absorption by as much, either way."]}, "run_times": {"this_property": ["HSE06 single point with band energies (14 atoms, 45 k-points, bands at 1 k-point): 9 s on 16 vCPUs (AMD EPYC).", "r²SCAN single point with independent-particle optics, 2 runs (14 atoms, 200 k-points): 8 s (1 k-point for the optics, 47 empty bands) and 2.6 min (59 empty bands) on 4 vCPUs (AMD EPYC).", "Together these used 13 vCPU-minutes."]}}